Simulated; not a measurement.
{"material": "amorphous Ga₀.₇P₀.₃O₁.₈ on Si", "family": "amorphous insulators on silicon, germanium and other cubic channels", "design": {"channel": "Si", "host": "Ga", "guest": "P", "share": 0.3, "nitrogen": 0}, "what": "one periodic stack of amorphous Ga₀.₇P₀.₃O₁.₈ and Si(001), with two interfaces", "formula": "Ga32O99P14Si88", "method": "A stack is periodic, with two abrupt interfaces on Si(001), and has no native oxide, interlayer, hydrogen or fixed charge. The insulator has just enough extra anions to take the electrons of the faces' cut bonds. The insulator was melted and quenched between the faces by the learned potential PET-MAD, with every mass set to 25 u, under restraints that keep the channel whole, its back bonds free of anions, the anions apart and the film unpolarised. Then r²SCAN relaxed it for up to about eight steps at one k-point, with the channel's inner planes held, and lined up the two sides by the potentials at their atoms. The insulator's edges are medians over 6 cells of the glass alone, which PET-MAD quenched and r²SCAN relaxed. They are from PBE0 with 1/ε∞ of exact exchange, in one snapshot of PET-MAD's zero-point and 300 K vibrations. The channel's edges are HSE06's at r²SCAN's lattice, with the valence edge raised as spin–orbit coupling raises r²SCAN's. The code is our DFT code, but for the channel's lattice and spin–orbit shift and the glass's ε∞, which are VASP's.", "check_against_measurements": {"summary": "This method failed its check, against internal photoemission from one group on 12 channels and photoemission from seven groups on silicon. Between channels, a change in the insulator's conduction edge over the channel's valence edge was 0.68 eV off (root mean square), where 0.5 was allowed and predicting no change gives 0.70. A change of insulator was 0.69 eV off for electrons, against 0.64, and 0.87 for holes, against 0.92. Without silica, both were about twice as far off as predicting no change. Against internal photoemission, the conduction edges of insulators other than silica lay 0.5 eV too low on silicon, on average, and 0.5 eV too high on germanium. Barriers for holes were 0.7 eV too high on average, and Al₂O₃'s and HfO₂'s on silicon 0.9 to 2.3 eV too high. Nine of the alloy channels weren't compared, SiGe among them. The channel's gap, which the barrier for electrons subtracts, is unchecked, as are the density, the permittivity and the bonds.", "properties": {}}, "caveats": ["The potential feels no long-range field, and it sets where the ions near the interface end up, and so the interface's dipole. Melting eight pairs again in r²SCAN moved their mean barriers by up to 0.7 eV, and the standard errors leave that out.", "A stack has a gap if r²SCAN gives it over 0.3 eV at its one k-point. The others are averaged in, and the mean is unsound if they are the majority.", "By our own rule, a cell is partly crystallised if its cations' strongest Bragg peak is over half a perfect crystal's. Glassy ones have 0.15 to 0.4 of it, and some lie between.", "The hybrid's gaps of these glasses can miss those of real films by about 2 eV either way. Silica's is 9.9 eV against a measured 8.9 (Afanas'ev and Stesmans, 2000)."], "this_stack": {"electron_barrier_ev": null, "hole_barrier_ev": null, "r2scan_gap_at_one_k_point_ev": 0.072}, "mean_of_all_stacks": {"electron_barrier_ev": null, "hole_barrier_ev": null, "percent_with_a_gap": 30.0}, "partly_crystallised": false, "strongest_bragg_peak_of_the_cations": 0.227, "mean_atom_of_the_channel_faces": {"bonds_to_insulator_anions": 2.0, "bonds_to_insulator_cations": 0.0, "bonds_along_the_face": 0.0, "share_with_under_four_bonds": 0.0}, "largest_force_left_ev_angstrom": 0.105, "quench_ps": 13.8, "structure_from_learned_potential": {"lattice_angstrom": [[10.88, 0.0, 0.0], [0.0, 10.88, 0.0], [0.0, 0.0, 33.398]], "sites_fractional": [["Si", 0.0304, 0.0194, 0.407], ["Si", 0.2326, 0.2284, 0.4051], ["Si", 0.0271, 0.5129, 0.4126], ["Si", 0.2317, 0.7244, 0.4096], ["Si", 0.5081, 0.0069, 0.4035], ["Si", 0.7322, 0.2003, 0.4082], ["Si", 0.5308, 0.5324, 0.4091], ["Si", 0.7228, 0.7547, 0.4085], ["Si", 0.1236, 0.3746, 0.367], ["Si", 0.3703, 0.1214, 0.3644], ["Si", 0.1299, 0.8701, 0.3678], ["Si", 0.3775, 0.6229, 0.3674], ["Si", 0.6352, 0.3742, 0.3726], ["Si", 0.8815, 0.1173, 0.3645], ["Si", 0.6183, 0.8725, 0.3617], ["Si", 0.8757, 0.6293, 0.3737], ["Si", 0.9989, 0.2518, 0.3255], ["Si", 0.2481, 0.9955, 0.325], ["Si", 0.9976, 0.7489, 0.3281], ["Si", 0.2511, 0.4985, 0.3265], ["Si", 0.5029, 0.2544, 0.3281], ["Si", 0.7507, 0.9978, 0.3244], ["Si", 0.4938, 0.746, 0.3241], ["Si", 0.755, 0.5008, 0.3293], ["Si", 0.125, 0.125, 0.285], ["Si", 0.375, 0.375, 0.285], ["Si", 0.125, 0.625, 0.285], ["Si", 0.375, 0.875, 0.285], ["Si", 0.625, 0.125, 0.285], ["Si", 0.875, 0.375, 0.285], ["Si", 0.625, 0.625, 0.285], ["Si", 0.875, 0.875, 0.285], ["Si", 0.0, 0.0, 0.2443], ["Si", 0.25, 0.25, 0.2443], ["Si", 0.0, 0.5, 0.2443], ["Si", 0.25, 0.75, 0.2443], ["Si", 0.5, 0.0, 0.2443], ["Si", 0.75, 0.25, 0.2443], ["Si", 0.5, 0.5, 0.2443], ["Si", 0.75, 0.75, 0.2443], ["Si", 0.125, 0.375, 0.2036], ["Si", 0.375, 0.125, 0.2036], ["Si", 0.125, 0.875, 0.2036], ["Si", 0.375, 0.625, 0.2036], ["Si", 0.625, 0.375, 0.2036], ["Si", 0.875, 0.125, 0.2036], ["Si", 0.625, 0.875, 0.2036], ["Si", 0.875, 0.625, 0.2036], ["Si", 0.0, 0.25, 0.1629], ["Si", 0.25, 0.0, 0.1629], ["Si", 0.0, 0.75, 0.1629], ["Si", 0.25, 0.5, 0.1629], ["Si", 0.5, 0.25, 0.1629], ["Si", 0.75, 0.0, 0.1629], ["Si", 0.5, 0.75, 0.1629], ["Si", 0.75, 0.5, 0.1629], ["Si", 0.125, 0.125, 0.1222], ["Si", 0.375, 0.375, 0.1222], ["Si", 0.125, 0.625, 0.1222], ["Si", 0.375, 0.875, 0.1222], ["Si", 0.625, 0.125, 0.1222], ["Si", 0.875, 0.375, 0.1222], ["Si", 0.625, 0.625, 0.1222], ["Si", 0.875, 0.875, 0.1222], ["Si", 0.0013, 0.9988, 0.0792], ["Si", 0.2537, 0.25, 0.0805], ["Si", 0.9991, 0.5001, 0.0804], ["Si", 0.2522, 0.7524, 0.0811], ["Si", 0.4959, 0.0032, 0.0808], ["Si", 0.7555, 0.2483, 0.0808], ["Si", 0.5001, 0.4974, 0.0822], ["Si", 0.7533, 0.7521, 0.0809], ["Si", 0.1308, 0.378, 0.0406], ["Si", 0.3827, 0.134, 0.0369], ["Si", 0.1379, 0.8815, 0.0378], ["Si", 0.3775, 0.6241, 0.0424], ["Si", 0.6304, 0.3778, 0.0423], ["Si", 0.8764, 0.1236, 0.0373], ["Si", 0.6261, 0.8805, 0.0423], ["Si", 0.8793, 0.6299, 0.0385], ["Si", 0.0298, 0.2326, 0.0005], ["Si", 0.2414, 0.0302, 0.9941], ["Si", 0.0353, 0.7318, 0.0002], ["Si", 0.239, 0.5203, 0.9992], ["Si", 0.5319, 0.2446, 0.9966], ["Si", 0.7228, 0.0194, 0.9978], ["Si", 0.5223, 0.7332, 0.004], ["Si", 0.7273, 0.5241, 0.0009], ["P", 0.6971, 0.0286, 0.5476], ["O", 0.7885, 0.1618, 0.4512], ["O", 0.3876, 0.6048, 0.6525], ["O", 0.4756, 0.0433, 0.7385], ["O", 0.5556, 0.7473, 0.6772], ["O", 0.9165, 0.3796, 0.7984], ["O", 0.1327, 0.725, 0.68], ["P", 0.1714, 0.0983, 0.7734], ["O", 0.7753, 0.1281, 0.7741], ["Ga", 0.2742, 0.3183, 0.4942], ["O", 0.5869, 0.0843, 0.5249], ["O", 0.6974, 0.6293, 0.5732], ["O", 0.4864, 0.3305, 0.7915], ["O", 0.9731, 0.9654, 0.4475], ["Ga", 0.9024, 0.0234, 0.7933], ["Ga", 0.1289, 0.1748, 0.5541], ["Ga", 0.8404, 0.4976, 0.9138], ["O", 0.4658, 0.7097, 0.5101], ["O", 0.2981, 0.4697, 0.9596], ["O", 0.7562, 0.9093, 0.6373], ["Ga", 0.2009, 0.5515, 0.5481], ["O", 0.6274, 0.1313, 0.9874], ["O", 0.6115, 0.481, 0.5222], ["O", 0.9221, 0.4387, 0.614], ["O", 0.7575, 0.1189, 0.5762], ["O", 0.4948, 0.5242, 0.5828], ["P", 0.0933, 0.5687, 0.8827], ["O", 0.6952, 0.0319, 0.8702], ["Ga", 0.3688, 0.4776, 0.6164], ["O", 0.301, 0.8169, 0.9015], ["O", 0.0036, 0.7968, 0.9564], ["O", 0.2276, 0.5619, 0.8835], ["Ga", 0.3871, 0.1687, 0.7157], ["O", 0.098, 0.4202, 0.741], ["Ga", 0.8255, 0.2841, 0.5966], ["O", 0.0927, 0.3441, 0.6716], ["O", 0.7038, 0.9822, 0.7062], ["O", 0.0467, 0.0413, 0.7616], ["Ga", 0.0941, 0.1188, 0.8574], ["Ga", 0.4222, 0.0777, 0.5423], ["O", 0.988, 0.3041, 0.9592], ["O", 0.2072, 0.4591, 0.5964], ["O", 0.048, 0.7108, 0.8871], ["O", 0.8019, 0.8857, 0.7817], ["O", 0.2965, 0.1835, 0.5271], ["O", 0.6274, 0.6436, 0.4216], ["O", 0.0572, 0.5301, 0.5209], ["O", 0.1983, 0.0114, 0.8814], ["O", 0.6075, 0.1178, 0.4069], ["Ga", 0.8142, 0.9966, 0.4608], ["P", 0.9546, 0.2522, 0.9165], ["O", 0.1307, 0.129, 0.9868], ["O", 0.6522, 0.7102, 0.7898], ["O", 0.4612, 0.7911, 0.9649], ["Ga", 0.5672, 0.9397, 0.8587], ["O", 0.484, 0.565, 0.8254], ["O", 0.2314, 0.1665, 0.7386], ["O", 0.4054, 0.3198, 0.6301], ["O", 0.7923, 0.215, 0.6473], ["O", 0.7687, 0.4584, 0.9607], ["Ga", 0.8035, 0.0041, 0.9079], ["O", 0.2182, 0.2023, 0.6058], ["Ga", 0.4055, 0.8434, 0.4797], ["O", 0.6258, 0.6311, 0.9918], ["O", 0.6803, 0.3789, 0.7529], ["O", 0.3207, 0.4671, 0.5162], ["P", 0.9436, 0.7633, 0.9152], ["O", 0.8757, 0.6652, 0.7907], ["P", 0.214, 0.8237, 0.694], ["Ga", 0.9557, 0.9378, 0.5475], ["Ga", 0.4924, 0.6482, 0.7769], ["Ga", 0.5959, 0.6079, 0.8639], ["Ga", 0.7507, 0.0638, 0.658], ["O", 0.2509, 0.6968, 0.5648], ["O", 0.912, 0.122, 0.9252], ["O", 0.5009, 0.515, 0.743], ["Ga", 0.4412, 0.7289, 0.9151], ["O", 0.4748, 0.9554, 0.4472], ["O", 0.1345, 0.6252, 0.9896], ["O", 0.0733, 0.2499, 0.8912], ["O", 0.3432, 0.8249, 0.6685], ["O", 0.2816, 0.7791, 0.4508], ["O", 0.1303, 0.1262, 0.4189], ["Ga", 0.4701, 0.5421, 0.5002], ["O", 0.4725, 0.7811, 0.6083], ["O", 0.035, 0.5303, 0.8408], ["O", 0.2497, 0.4453, 0.803], ["O", 0.017, 0.5048, 0.9148], ["O", 0.5593, 0.7748, 0.8755], ["O", 0.8807, 0.3726, 0.5178], ["O", 0.6911, 0.3959, 0.5875], ["Ga", 0.7622, 0.7814, 0.5941], ["Ga", 0.099, 0.3953, 0.7958], ["Ga", 0.7165, 0.8106, 0.6815], ["O", 0.927, 0.2781, 0.7202], ["O", 0.7775, 0.732, 0.7265], ["O", 0.7531, 0.5363, 0.8626], ["Ga", 0.386, 0.4175, 0.8303], ["O", 0.3918, 0.7698, 0.762], ["O", 0.3797, 0.9185, 0.5301], ["P", 0.0123, 0.3846, 0.7071], ["O", 0.1038, 0.3085, 0.5076], ["O", 0.4296, 0.003, 0.8872], ["O", 0.8398, 0.6741, 0.9224], ["O", 0.4904, 0.3011, 0.7171], ["Ga", 0.8184, 0.2896, 0.7621], ["O", 0.9496, 0.057, 0.8425], ["O", 0.7917, 0.6895, 0.6446], ["O", 0.8091, 0.997, 0.517], ["O", 0.9959, 0.4399, 0.4549], ["O", 0.6612, 0.9038, 0.5648], ["O", 0.431, 0.1123, 0.5962], ["O", 0.9314, 0.4986, 0.6972], ["O", 0.7608, 0.9481, 0.9583], ["O", 0.2948, 0.9969, 0.9492], ["P", 0.4433, 0.7339, 0.6506], ["O", 0.2578, 0.9996, 0.7908], ["P", 0.3072, 0.9577, 0.9037], ["O", 0.3456, 0.1273, 0.6644], ["Ga", 0.6433, 0.0251, 0.7577], ["O", 0.4932, 0.3126, 0.9571], ["Ga", 0.4055, 0.9287, 0.7746], ["O", 0.9077, 0.8775, 0.8935], ["O", 0.5515, 0.9581, 0.8029], ["O", 0.4673, 0.4875, 0.4494], ["Ga", 0.4137, 0.4203, 0.9231], ["P", 0.7766, 0.7474, 0.7718], ["O", 0.9118, 0.8035, 0.5708], ["O", 0.1308, 0.6178, 0.4215], ["Ga", 0.3962, 0.7691, 0.5591], ["Ga", 0.8728, 0.5506, 0.6495], ["O", 0.1464, 0.1955, 0.8079], ["P", 0.9997, 0.4131, 0.5022], ["P", 0.6306, 0.5069, 0.5674], ["Ga", 0.8711, 0.5273, 0.8227], ["O", 0.301, 0.2887, 0.4427], ["O", 0.0856, 0.0241, 0.5379], ["O", 0.8561, 0.3308, 0.897], ["O", 0.9997, 0.2442, 0.5845], ["Ga", 0.0781, 0.3592, 0.617], ["O", 0.7462, 0.8494, 0.4449], ["O", 0.5014, 0.5697, 0.9103], ["P", 0.5371, 0.3812, 0.7524], ["P", 0.3493, 0.1914, 0.6236], ["O", 0.4003, 0.3419, 0.8769]]}, "structure_after_r2scan": {"lattice_angstrom": [[10.88, 0.0, 0.0], [0.0, 10.88, 0.0], [0.0, 0.0, 33.398]], "sites_fractional": [["Si", 0.0274, 0.019, 0.4075], ["Si", 0.2298, 0.2282, 0.4062], ["Si", 0.0254, 0.5148, 0.4114], ["Si", 0.228, 0.7259, 0.4088], ["Si", 0.5078, 0.0061, 0.4047], ["Si", 0.7318, 0.199, 0.409], ["Si", 0.5269, 0.5323, 0.4093], ["Si", 0.721, 0.7506, 0.4073], ["Si", 0.1229, 0.3744, 0.3672], ["Si", 0.3697, 0.122, 0.3657], ["Si", 0.1264, 0.8709, 0.367], ["Si", 0.3752, 0.6235, 0.3671], ["Si", 0.6325, 0.3734, 0.3728], ["Si", 0.8798, 0.1175, 0.3643], ["Si", 0.6163, 0.8724, 0.3616], ["Si", 0.8737, 0.6275, 0.3727], ["Si", 0.9987, 0.2512, 0.3258], ["Si", 0.2482, 0.9963, 0.3256], ["Si", 0.9963, 0.7479, 0.3279], ["Si", 0.2501, 0.4981, 0.3267], ["Si", 0.502, 0.2529, 0.3286], ["Si", 0.7495, 0.9975, 0.3249], ["Si", 0.4929, 0.7458, 0.3243], ["Si", 0.7528, 0.4993, 0.3293], ["Si", 0.125, 0.125, 0.285], ["Si", 0.375, 0.375, 0.285], ["Si", 0.125, 0.625, 0.285], ["Si", 0.375, 0.875, 0.285], ["Si", 0.625, 0.125, 0.285], ["Si", 0.875, 0.375, 0.285], ["Si", 0.625, 0.625, 0.285], ["Si", 0.875, 0.875, 0.285], ["Si", 0.0, 0.0, 0.2443], ["Si", 0.25, 0.25, 0.2443], ["Si", 0.0, 0.5, 0.2443], ["Si", 0.25, 0.75, 0.2443], ["Si", 0.5, 0.0, 0.2443], ["Si", 0.75, 0.25, 0.2443], ["Si", 0.5, 0.5, 0.2443], ["Si", 0.75, 0.75, 0.2443], ["Si", 0.125, 0.375, 0.2036], ["Si", 0.375, 0.125, 0.2036], ["Si", 0.125, 0.875, 0.2036], ["Si", 0.375, 0.625, 0.2036], ["Si", 0.625, 0.375, 0.2036], ["Si", 0.875, 0.125, 0.2036], ["Si", 0.625, 0.875, 0.2036], ["Si", 0.875, 0.625, 0.2036], ["Si", 0.0, 0.25, 0.1629], ["Si", 0.25, 0.0, 0.1629], ["Si", 0.0, 0.75, 0.1629], ["Si", 0.25, 0.5, 0.1629], ["Si", 0.5, 0.25, 0.1629], ["Si", 0.75, 0.0, 0.1629], ["Si", 0.5, 0.75, 0.1629], ["Si", 0.75, 0.5, 0.1629], ["Si", 0.125, 0.125, 0.1222], ["Si", 0.375, 0.375, 0.1222], ["Si", 0.125, 0.625, 0.1222], ["Si", 0.375, 0.875, 0.1222], ["Si", 0.625, 0.125, 0.1222], ["Si", 0.875, 0.375, 0.1222], ["Si", 0.625, 0.625, 0.1222], ["Si", 0.875, 0.875, 0.1222], ["Si", 0.9995, 0.9997, 0.0799], ["Si", 0.2514, 0.251, 0.0806], ["Si", 0.998, 0.5007, 0.0807], ["Si", 0.2511, 0.7524, 0.0814], ["Si", 0.4945, 0.0034, 0.0815], ["Si", 0.7544, 0.2481, 0.0813], ["Si", 0.4982, 0.4985, 0.0826], ["Si", 0.7524, 0.7518, 0.0815], ["Si", 0.1265, 0.3777, 0.0403], ["Si", 0.3783, 0.1314, 0.0378], ["Si", 0.1331, 0.8808, 0.0387], ["Si", 0.3737, 0.6228, 0.0422], ["Si", 0.6273, 0.3763, 0.0435], ["Si", 0.8726, 0.1215, 0.0377], ["Si", 0.6236, 0.8792, 0.0437], ["Si", 0.8757, 0.6284, 0.039], ["Si", 0.0235, 0.231, 0.0013], ["Si", 0.2339, 0.0291, 0.9964], ["Si", 0.0294, 0.732, 0.0016], ["Si", 0.2324, 0.5214, 0.9995], ["Si", 0.5273, 0.2419, 0.9994], ["Si", 0.7173, 0.0174, 0.9991], ["Si", 0.5212, 0.7322, 0.0057], ["Si", 0.7232, 0.5213, 0.0022], ["P", 0.6681, 0.0108, 0.5461], ["O", 0.791, 0.1599, 0.4515], ["O", 0.3713, 0.5899, 0.654], ["O", 0.4528, 0.037, 0.7388], ["O", 0.498, 0.7653, 0.6819], ["O", 0.8939, 0.3847, 0.8005], ["O", 0.0591, 0.6774, 0.6558], ["P", 0.1474, 0.0778, 0.7759], ["O", 0.7541, 0.1299, 0.776], ["Ga", 0.257, 0.3196, 0.4961], ["O", 0.5626, 0.093, 0.5316], ["O", 0.6777, 0.6344, 0.5775], ["O", 0.4733, 0.3234, 0.7941], ["O", 0.9718, 0.9645, 0.4481], ["Ga", 0.8758, 0.0207, 0.7961], ["Ga", 0.1011, 0.1928, 0.558], ["Ga", 0.8275, 0.49, 0.9145], ["O", 0.4462, 0.7125, 0.5111], ["O", 0.2866, 0.475, 0.9583], ["O", 0.6768, 0.9196, 0.6369], ["Ga", 0.1866, 0.557, 0.5473], ["O", 0.6245, 0.1315, 0.9889], ["O", 0.5979, 0.4914, 0.5234], ["O", 0.9069, 0.4728, 0.6189], ["O", 0.7543, 0.0755, 0.5767], ["O", 0.4762, 0.5254, 0.5834], ["P", 0.0797, 0.5705, 0.88], ["O", 0.67, 0.026, 0.8727], ["Ga", 0.354, 0.4682, 0.6158], ["O", 0.2842, 0.8023, 0.9082], ["O", 0.9928, 0.7987, 0.958], ["O", 0.213, 0.5575, 0.8771], ["Ga", 0.3575, 0.1637, 0.7199], ["O", 0.0697, 0.4587, 0.744], ["Ga", 0.8132, 0.3229, 0.6057], ["O", 0.0733, 0.3755, 0.6753], ["O", 0.6817, 0.9913, 0.7077], ["O", 0.0164, 0.0361, 0.7637], ["Ga", 0.0713, 0.0977, 0.8613], ["Ga", 0.3953, 0.0805, 0.5453], ["O", 0.9766, 0.2987, 0.9596], ["O", 0.1927, 0.4629, 0.5958], ["O", 0.0386, 0.7092, 0.8896], ["O", 0.7689, 0.8866, 0.7834], ["O", 0.2744, 0.1912, 0.5315], ["O", 0.6244, 0.6421, 0.4213], ["O", 0.0438, 0.5412, 0.5196], ["O", 0.1632, 0.9849, 0.8885], ["O", 0.6073, 0.1168, 0.4082], ["Ga", 0.8118, 0.9922, 0.4601], ["P", 0.9388, 0.244, 0.9177], ["O", 0.1252, 0.1288, 0.987], ["O", 0.6258, 0.7047, 0.7963], ["O", 0.4623, 0.7932, 0.9665], ["Ga", 0.5418, 0.936, 0.86], ["O", 0.4602, 0.5548, 0.8281], ["O", 0.2036, 0.1572, 0.7426], ["O", 0.388, 0.3111, 0.6297], ["O", 0.7618, 0.2189, 0.6464], ["O", 0.76, 0.4519, 0.962], ["Ga", 0.7852, 0.9979, 0.9086], ["O", 0.1882, 0.2097, 0.6097], ["Ga", 0.3957, 0.8485, 0.4798], ["O", 0.6228, 0.629, 0.993], ["O", 0.6591, 0.3702, 0.7516], ["O", 0.3065, 0.4705, 0.5164], ["P", 0.9316, 0.759, 0.9178], ["O", 0.8476, 0.6669, 0.788], ["P", 0.1262, 0.7844, 0.6741], ["Ga", 0.9032, 0.9794, 0.5603], ["Ga", 0.4693, 0.637, 0.7799], ["Ga", 0.5762, 0.605, 0.8648], ["Ga", 0.7112, 0.0698, 0.6573], ["O", 0.2306, 0.7015, 0.5658], ["O", 0.8932, 0.1152, 0.9271], ["O", 0.4796, 0.5069, 0.745], ["Ga", 0.4313, 0.7233, 0.9189], ["O", 0.4775, 0.9559, 0.449], ["O", 0.1271, 0.6257, 0.9893], ["O", 0.0557, 0.2367, 0.892], ["O", 0.2693, 0.7885, 0.6656], ["O", 0.2755, 0.7856, 0.4495], ["O", 0.1268, 0.1259, 0.4188], ["Ga", 0.4557, 0.546, 0.5], ["O", 0.4331, 0.7806, 0.6112], ["O", 0.0168, 0.5498, 0.8364], ["O", 0.2315, 0.4046, 0.8029], ["O", 0.0046, 0.494, 0.909], ["O", 0.5384, 0.7707, 0.8765], ["O", 0.8639, 0.3891, 0.5156], ["O", 0.6724, 0.401, 0.5883], ["Ga", 0.7286, 0.7916, 0.5976], ["Ga", 0.0745, 0.4245, 0.7979], ["Ga", 0.6671, 0.8225, 0.6837], ["O", 0.9145, 0.2949, 0.7232], ["O", 0.7215, 0.7372, 0.7289], ["O", 0.7365, 0.538, 0.864], ["Ga", 0.3661, 0.4049, 0.8332], ["O", 0.3741, 0.7577, 0.7633], ["O", 0.3579, 0.9232, 0.5297], ["P", 0.9879, 0.4099, 0.7106], ["O", 0.0869, 0.3177, 0.5107], ["O", 0.3953, 0.992, 0.8847], ["O", 0.8353, 0.6633, 0.9262], ["O", 0.4637, 0.2935, 0.7196], ["Ga", 0.8005, 0.2907, 0.7642], ["O", 0.9209, 0.0489, 0.8458], ["O", 0.7637, 0.7123, 0.6495], ["O", 0.7706, 0.9824, 0.5137], ["O", 0.9928, 0.4422, 0.4539], ["O", 0.6198, 0.8868, 0.5607], ["O", 0.3913, 0.097, 0.6002], ["O", 0.8959, 0.5137, 0.7005], ["O", 0.7466, 0.9422, 0.9593], ["O", 0.2873, 0.9916, 0.9516], ["P", 0.4024, 0.7259, 0.6519], ["O", 0.2265, 0.9631, 0.7835], ["P", 0.2835, 0.9432, 0.9071], ["O", 0.3115, 0.1301, 0.668], ["Ga", 0.6194, 0.0288, 0.7601], ["O", 0.484, 0.311, 0.9604], ["Ga", 0.3863, 0.9169, 0.774], ["O", 0.8866, 0.8672, 0.8947], ["O", 0.5267, 0.9575, 0.8041], ["O", 0.4591, 0.4908, 0.4495], ["Ga", 0.4065, 0.4146, 0.9257], ["P", 0.7411, 0.7489, 0.7738], ["O", 0.8824, 0.834, 0.5823], ["O", 0.1289, 0.6187, 0.4214], ["Ga", 0.3743, 0.7756, 0.5588], ["Ga", 0.8826, 0.5994, 0.6538], ["O", 0.1419, 0.1554, 0.8144], ["P", 0.9858, 0.4238, 0.5015], ["P", 0.6128, 0.5139, 0.5687], ["Ga", 0.846, 0.5345, 0.8225], ["O", 0.2927, 0.2854, 0.4455], ["O", 0.0425, 0.0457, 0.5458], ["O", 0.8404, 0.3233, 0.8984], ["O", 0.974, 0.2729, 0.589], ["Ga", 0.0593, 0.3851, 0.6207], ["O", 0.7482, 0.8453, 0.4429], ["O", 0.4912, 0.5648, 0.9124], ["P", 0.5166, 0.3733, 0.7541], ["P", 0.3189, 0.1875, 0.6266], ["O", 0.3898, 0.3343, 0.8799]]}, "definitions": "The barrier for holes is the channel's valence edge less the insulator's, and that for electrons is the insulator's conduction edge less the channel's. By our own rule, the glass's valence edge passes over one filled level for every 20 anions, which in oxides usually puts it 0.2 to 0.7 eV under the highest, and with nitrogen can put it further. Its conduction edge passes over up to as many empty levels that are spread over fewer than ten atoms.", "notes_on_the_results": {"why_null": "Most of this design's stacks have no gap, so charge can cross their interfaces and pin the line-up. The mean barriers are left null, as are those of each stack with no gap."}, "run_times": ["r²SCAN and HSE06 on the channel's crystal in our DFT code (8 atoms): 26 s on 16 vCPUs (Intel Xeon).", "melt, quench and vibrations of the glass with PET-MAD, 6 runs (112 atoms): 981 to 3,037 s each on 4 vCPUs (AMD EPYC, Intel Xeon).", "r²SCAN relaxation of the glass in our DFT code, 6 runs (112 atoms): 212 to 988 s each on 16 vCPUs (AMD EPYC, Intel Xeon).", "levels of the glass in our DFT code, once with HSE06 and twice with dielectric-dependent PBE0, 6 runs (112 atoms): 324 to 990 s each on 16 vCPUs (AMD EPYC, Intel Xeon).", "melt and quench of the insulator on the channel with PET-MAD, 10 runs (233 atoms): 658 to 1,664 s each on 16 vCPUs (AMD EPYC, Intel Xeon).", "r²SCAN relaxation of the stack in our DFT code, 10 runs (233 atoms): 128 to 502 s each on 16 vCPUs (AMD EPYC, Intel Xeon)."]}